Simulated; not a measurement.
{"formula": "Rh2VO6", "space_group": "P321", "property": "orbital make-up of the electronic states", "method": {"name": "r²SCAN, with Löwdin's projections of the states", "program": "our DFT code", "known_error": "In our tests on 61 crystals, our DFT code and VASP agreed within 0.05 eV on a centre and 1 point on a share nine times in ten, but another choice of orbitals often changes a share by 10 to 60% of itself, and typically moves a centre by 0.1 eV, or by 0.3 for an early metal's d and 0.7 for a metal's p."}, "notes": ["Our DFT code projects the states on free atoms' orbitals, made orthogonal by Löwdin's method, and our own script averages over energy, so counts and shares are approximate.", "A shell's centre is the mean energy of the middle 80% of its filled states, over all its element's atoms, and its marks are the means around their 10% and 90% points. Its count includes its share of the bonds, so a formally empty shell has one too.", "What a shell has below the lowest energy that is counted, as in the 2s bands of N, O and F, is left out, so its count can be short.", "Energies are from the Fermi level, and states are counted down to −12 eV. A shell may have gaps between its marks, so its centre is a mean and needn't be a level. Weight in a distant band can pull a mark far out, and the centre too.", "Densities of states are of both spins, and are converged to about 5%, except beside narrow peaks and in dips. Those at the Fermi level are averaged over about 0.1 eV, so beside a steep edge they take in its tail.", "The rest of the states lies in shells that aren't named, such as most elements' outer s, or in no orbital, as between the atoms. Most metals' empty p shells aren't projected on, so their neighbours' counts and shares take in part of that weight.", "The remaining notes are on the crystal's structure and ground state.", "Without a U, r²SCAN can turn an insulating oxide or halide with moments into a metal.", "r²SCAN can give a metal moments that are too large, or that the real one lacks, and can choose the wrong order."], "values": {"filled_shells": {"Rh 4d": {"electrons_per_atom": 7.1, "centre_eV": -3.21, "lower_mark_eV": -7.0, "upper_mark_eV": -0.5}, "V 3d": {"electrons_per_atom": 2.9, "centre_eV": -4.47, "lower_mark_eV": -7.0, "upper_mark_eV": -0.8}, "O 2p": {"electrons_per_atom": 4.8, "centre_eV": -4.43, "lower_mark_eV": -7.0, "upper_mark_eV": -1.4}}, "states_at_the_fermi_level_per_eV_per_atom": 0.39, "mean_states_per_eV_per_atom_in_ranges_from_the_fermi_level": {"−1.5 to 0 eV": 0.64, "−0.3 to 0 eV": 0.54, "0 to 0.3 eV": 0.37, "0 to 1.5 eV": 0.39}, "shares_at_the_fermi_level_percent": {"Rh 4d": 47, "O 2p": 43, "V 3d": 8, "the rest": 2}, "states_at_the_fermi_level_per_eV_per_atom_of_its_element": {"Rh 4d": 0.83, "V 3d": 0.3, "O 2p": 0.26}}, "structure": {"cell": {"a": 8.446, "c": 4.373}, "sites": [["Rh", "3e", 0.3469, 0, 0], ["Rh", "3f", 0.678, 0, 0.5], ["V", "1a", 0, 0, 0], ["V", "2d", "1/3", "2/3", 0.5031], ["O", "6g", 0.1009, 0.2134, 0.2348], ["O", "6g", 0.1212, 0.5731, 0.2505], ["O", "6g", 0.2183, 0.4553, 0.7309]], "relaxed_in": "r²SCAN", "starting_structure": "a calculated one from the Alexandria database"}, "ground_state": {"method": "r²SCAN", "program": "our DFT code", "energy_above_hull_meV_per_atom": 44, "magnetic_order": "ferrimagnetic"}, "notes_on_the_results": {"notes": ["Within 1.5 eV of the Fermi level the density of states, per eV and atom and averaged over about 0.1 eV, is highest (0.94) at +1.10 eV. Unaveraged, it is under 0.002, as in a gap or a very light band, from about +0.33 to +0.78 eV.", "The remaining notes are on the crystal's structure and ground state.", "The ground state's Fermi level lies about 0.3 eV below a gap of about 0.5 eV, with 3 holes between them for every 27 atoms."]}, "run_times": {"this_property": ["Our DFT code, r²SCAN single point with density of states (27 atoms, 200 k-points, 1,215-point k-mesh for the density of states, spin-polarised): 5.2 min on 16 vCPUs (Intel Xeon)."]}}